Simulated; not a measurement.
{"formula": "MnPd6Ga3", "space_group": "P2_1/m", "property": "Bader charges", "method": {"name": "r²SCAN, with Bader's analysis of the density", "program": "our DFT code", "known_error": "In our tests on over 100 crystals, our DFT code's and VASP's mean charges of an element differed by 0.01 e in the median, and by about 0.3 e at most, in perchlorates, where our DFT code's match a calculation with all the electrons."}, "notes": ["Sites are numbered by element in the order of the structure's list, and are given only where an element's atoms differ by 0.05 e or more.", "A Bader charge is not an oxidation state: in a salt it's usually smaller, and in an alloy it also counts how the atoms share the space.", "Our own script averages the atoms' charges, and gives any maximum of the density on a bond between two like atoms of a non-metal or metalloid to those atoms.", "Electrons between the atoms, as in an electride, count as an atom's unless the density has a maximum there.", "The remaining notes are on the crystal's structure and ground state.", "r²SCAN can give a metal moments that are too large, or that the real one lacks, and can choose the wrong order."], "values": {"mean_charges_e": {"Mn": 0.86, "Pd": -0.45, "Ga": 0.62}, "charges_of_unlike_sites_e": {"Pd1": -0.52, "Pd2": -0.49, "Pd3": -0.42, "Pd4": -0.53, "Pd5": -0.34, "Pd6": -0.42}, "mean_basin_volumes_Å3": {"Mn": 11.9, "Pd": 16.6, "Ga": 11.8}}, "structure": {"cell": {"a": 8.282, "b": 4.003, "c": 8.949, "beta": 97.37}, "sites": [["Mn", "2e", 0.0501, 0.25, 0.3987], ["Pd", "2e", 0.1737, 0.25, 0.709], ["Pd", "2e", 0.37, 0.25, 0.314], ["Pd", "2e", 0.5607, 0.25, 0.9055], ["Pd", "2e", 0.7303, 0.25, 0.4829], ["Pd", "2e", 0.8615, 0.25, 0.782], ["Pd", "2e", 0.9201, 0.25, 0.0948], ["Ga", "2e", 0.2229, 0.25, 0.0406], ["Ga", "2e", 0.4537, 0.25, 0.6079], ["Ga", "2e", 0.6426, 0.25, 0.1896]], "relaxed_in": "r²SCAN", "starting_structure": "a calculated one from the Alexandria database"}, "ground_state": {"method": "r²SCAN", "program": "our DFT code", "energy_above_hull_meV_per_atom": 54, "magnetic_order": "antiferromagnetic"}, "run_times": {"this_property": ["Our DFT code, r²SCAN single point with Bader charges (40 atoms, 168 k-points, spin-polarised): 11 min on 16 vCPUs (Intel Xeon)."]}}